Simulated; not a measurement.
{"material": "amorphous Si₆₁Al₃₉ oxynitride with 47% N", "family": "silicate glasses and oxynitrides", "design": {"base": "Si", "second": "Al", "second_percent": 39, "third": null, "third_percent": 0, "fourth": null, "fourth_percent": 0, "nitrogen": 47}, "nominal_atomic_percent": {"Al": 15.84, "N": 27.91, "O": 31.47, "Si": 24.78}, "method": "One cell of this glass, which learned potentials quenched from the melt and DFT then relaxed. One cell's values scatter about the glass's. Springs kept the hot anions from pairing. So fast a quench leaves more disorder than a real glass has, and the composition may really crystallise or unmix. VASP then calculated the cells in r²SCAN+rVV10 at one k-point, without spin. A cell counts as relaxed if no force is over 0.15 eV/Å. A learned potential proposes how the ions follow a strain or a field, and directions in which it slides are pinned. That can leave one cell's modulus a fifth too high. The moduli are Voigt's averages, an upper bound. Neighbours are counted within 1.32 times the cation's usual distance to its three nearest anions, and their means are over the cations. The mean bond length averages each kind of bond's median. The formation energy is from the elements' crystals and molecules, whose runs had their own cutoff and k-meshes, with no correction. The electrons' responses are plain r²SCAN's. The spectrum is of independent electrons on a finer mesh, with the empty bands raised by HSE06's shift. Tauc's line is fitted where α is 30,000 to 200,000 per cm, and no gap is given where it ends well below the cells' lowest transitions. The index is at 633 nm, from ε∞ in a finite field, with that spectrum's dispersion.", "check_against_measurements": {"summary": "Against measurements on dense films and bulk glasses of oxides and oxynitrides, this method's mean error, and its root-mean-square error in a change, were: density 1% low and 5% (45 cases); Young's modulus 18% low and 21% (29 cases); index 1% high and 3% (34 cases); dielectric constant κ 3% low and 37% (76 cases); Tauc gap 13% low and 23% (31 cases, and 1 with no value). Over amorphous materials of all sorts, they were 1% high and 2% for 50 bond lengths, and 1% high and 13% for 53 coordination numbers. No formation energy or thermal conductivity was compared.", "properties": {"density": {"bar": "met", "least_change_taken_as_resolved": "12%"}, "Young's modulus": {"bar": "missed, with an error in a change of 21% (23% among films), against a bar of 11% and 64% for predicting no change", "least_change_taken_as_resolved": "26%"}, "refractive index": {"bar": "missed, with an error in a change of 4.1% among films, against a bar of 3.5% and 19% for predicting no change", "least_change_taken_as_resolved": "7%"}, "dielectric constant κ": {"bar": "missed, with an error in a change of 37% (45% among films), against a bar of 15% and 90% for predicting no change", "least_change_taken_as_resolved": "57%"}, "Tauc gap": {"bar": "missed, with an error in a change of 23%, against a bar of 9% and 39% for predicting no change", "least_change_taken_as_resolved": "26%"}, "mean bond length": {"bar": "missed, with an error in a change of 2.7% among films, against a bar of 2% and 22% for predicting no change", "least_change_taken_as_resolved": "4%"}, "mean coordination number": {"bar": "missed, with an error in a change of 13% (15% among films), against a bar of 10% and 69% for predicting no change", "least_change_taken_as_resolved": "17%"}}}, "atoms_in_the_cell": {"Al": 16, "N": 28, "O": 32, "Si": 25}, "density_g_per_cm3": 2.809, "youngs_modulus_gpa": 166.566, "mean_coordination": 4.073, "mean_bond_length_angstrom": 1.756, "formation_energy_ev_per_atom": -2.101, "static_dielectric_constant": 7.229, "refractive_index": 1.779, "tauc_gap_ev": 5.487, "bulk_modulus_gpa": 108.028, "shear_modulus_gpa": 67.0, "electronic_dielectric_constant": 3.098, "hse06_gap_between_levels_at_gamma_ev": 4.837, "failures": [], "structure_from_the_learned_potential": {"cubic_cell_side_angstrom": 10.659, "positions_angstrom": {"Al": [[4.647, 3.863, 0.605], [4.129, 7.101, 4.617], [3.843, 10.582, 8.624], [2.238, 9.027, 6.331], [1.586, 2.746, 10.55], [1.812, 3.574, 3.517], [1.614, 0.511, 2.238], [0.676, 7.816, 10.637], [10.236, 0.537, 10.626], [1.522, 7.591, 2.581], [10.281, 3.917, 8.738], [7.62, 4.072, 1.713], [4.1, 1.361, 2.968], [10.066, 2.223, 2.393], [7.762, 2.44, 10.249], [5.197, 0.969, 0.33]], "N": [[4.326, 5.712, 0.908], [0.653, 8.219, 7.1], [8.796, 10.412, 0.749], [4.443, 5.68, 5.765], [9.504, 7.696, 0.345], [7.567, 2.397, 4.987], [8.322, 2.258, 1.573], [10.551, 0.316, 7.407], [0.706, 1.517, 1.023], [3.293, 3.281, 10.197], [7.584, 9.168, 9.214], [7.045, 4.927, 3.259], [5.448, 9.775, 7.962], [1.224, 6.19, 1.405], [3.836, 10.485, 10.417], [2.179, 10.223, 7.869], [6.47, 1.261, 9.703], [6.152, 7.512, 7.063], [2.288, 1.746, 3.52], [7.859, 0.116, 3.445], [6.635, 9.871, 5.371], [10.611, 9.557, 9.737], [9.041, 5.188, 1.227], [6.874, 6.924, 1.358], [3.897, 8.653, 5.673], [1.321, 2.438, 8.695], [6.529, 3.955, 0.116], [10.417, 1.862, 4.304]], "O": [[9.405, 9.4, 5.021], [7.066, 5.137, 5.945], [9.555, 2.644, 6.951], [2.982, 6.761, 3.176], [10.577, 5.417, 7.949], [1.447, 7.047, 9.319], [3.278, 4.012, 7.45], [8.407, 3.806, 9.078], [0.347, 4.078, 10.491], [2.126, 4.347, 5.001], [5.367, 7.496, 9.75], [2.886, 4.16, 2.291], [4.499, 8.308, 1.371], [0.733, 7.935, 4.032], [7.746, 6.25, 9.63], [0.309, 10.177, 2.839], [7.813, 0.658, 7.496], [2.127, 6.232, 6.804], [3.267, 10.469, 2.298], [0.287, 3.823, 2.475], [9.367, 1.628, 9.429], [5.958, 5.006, 8.193], [4.684, 2.26, 1.539], [5.236, 1.291, 4.224], [9.185, 4.223, 4.835], [7.968, 7.784, 3.695], [5.553, 7.256, 3.716], [1.92, 8.7, 1.132], [1.322, 10.226, 5.11], [1.837, 1.828, 6.192], [6.166, 0.175, 1.535], [3.858, 1.579, 8.08]], "Si": [[7.913, 9.292, 4.337], [0.521, 9.54, 8.127], [3.115, 2.916, 8.582], [6.828, 0.024, 8.65], [5.834, 5.826, 6.736], [0.131, 9.395, 4.243], [0.03, 4.937, 1.242], [7.075, 4.797, 9.348], [1.412, 1.136, 7.591], [8.921, 9.124, 10.324], [5.301, 7.079, 0.671], [2.947, 5.697, 1.843], [5.465, 8.993, 6.308], [6.746, 0.872, 4.573], [3.466, 9.454, 0.986], [8.324, 6.535, 0.507], [6.88, 6.675, 3.083], [6.253, 8.222, 8.622], [7.521, 4.21, 4.718], [1.284, 1.259, 4.809], [9.271, 2.667, 5.282], [0.948, 6.668, 7.819], [2.975, 4.985, 6.215], [9.257, 1.26, 7.798], [7.72, 0.51, 1.804]]}}, "structure_relaxed_by_dft": {"cubic_cell_side_angstrom": 10.641, "positions_angstrom": {"Al": [[4.634, 3.859, 0.607], [4.124, 7.085, 4.598], [3.832, 10.568, 8.611], [2.231, 8.983, 6.324], [1.576, 2.748, 10.539], [1.803, 3.57, 3.508], [1.611, 0.485, 2.229], [0.678, 7.803, 10.612], [10.226, 0.535, 10.598], [1.497, 7.569, 2.587], [10.27, 3.885, 8.694], [7.598, 4.064, 1.715], [4.092, 1.365, 2.971], [10.04, 2.206, 2.394], [7.748, 2.435, 10.227], [5.191, 0.964, 0.334]], "N": [[4.322, 5.705, 0.908], [0.633, 8.2, 7.082], [8.786, 10.395, 0.749], [4.449, 5.648, 5.731], [9.496, 7.675, 0.349], [7.562, 2.41, 4.981], [8.301, 2.255, 1.567], [10.537, 0.321, 7.394], [0.704, 1.508, 1.023], [3.277, 3.294, 10.181], [7.577, 9.157, 9.197], [7.024, 4.924, 3.257], [5.434, 9.758, 7.949], [1.215, 6.175, 1.398], [3.817, 10.476, 10.404], [2.174, 10.192, 7.861], [6.446, 1.267, 9.678], [6.136, 7.495, 7.052], [2.282, 1.74, 3.507], [7.849, 0.127, 3.447], [6.615, 9.855, 5.361], [10.599, 9.536, 9.722], [9.014, 5.176, 1.227], [6.862, 6.921, 1.356], [3.884, 8.63, 5.657], [1.304, 2.449, 8.674], [6.514, 3.949, 0.115], [10.4, 1.854, 4.305]], "O": [[9.385, 9.403, 5.037], [7.083, 5.144, 5.948], [9.552, 2.656, 6.948], [2.979, 6.756, 3.162], [10.576, 5.387, 7.916], [1.452, 7.025, 9.297], [3.258, 4.019, 7.438], [8.397, 3.801, 9.062], [0.329, 4.064, 10.468], [2.104, 4.35, 4.988], [5.357, 7.487, 9.733], [2.881, 4.154, 2.288], [4.499, 8.303, 1.379], [0.715, 7.892, 4.052], [7.728, 6.246, 9.607], [0.306, 10.135, 2.841], [7.795, 0.665, 7.471], [2.143, 6.247, 6.773], [3.276, 10.447, 2.308], [0.283, 3.807, 2.469], [9.343, 1.62, 9.412], [5.941, 4.985, 8.175], [4.676, 2.255, 1.537], [5.232, 1.307, 4.224], [9.191, 4.233, 4.818], [7.979, 7.777, 3.686], [5.56, 7.262, 3.724], [1.914, 8.685, 1.133], [1.332, 10.194, 5.105], [1.844, 1.818, 6.178], [6.155, 0.161, 1.534], [3.822, 1.582, 8.061]], "Si": [[7.897, 9.282, 4.339], [0.514, 9.522, 8.107], [3.095, 2.929, 8.571], [6.815, 0.028, 8.631], [5.825, 5.81, 6.721], [0.127, 9.362, 4.257], [0.019, 4.924, 1.236], [7.06, 4.786, 9.33], [1.426, 1.132, 7.581], [8.912, 9.104, 10.313], [5.29, 7.071, 0.674], [2.937, 5.688, 1.831], [5.447, 8.973, 6.294], [6.739, 0.88, 4.58], [3.461, 9.438, 0.99], [8.308, 6.524, 0.507], [6.879, 6.674, 3.081], [6.255, 8.202, 8.607], [7.52, 4.219, 4.714], [1.286, 1.248, 4.8], [9.267, 2.676, 5.276], [0.947, 6.655, 7.788], [2.975, 4.981, 6.192], [9.242, 1.259, 7.78], [7.708, 0.509, 1.804]]}}, "run_times": ["melt and quench on the learned potential PET-MAD-S 1.6 (with VASP's single points, to correct its pressure), 6 runs (96 to 101 atoms): 6,563 to 9,833 s each on 4 vCPUs (AMD EPYC).", "r²SCAN+rVV10 relaxation in VASP, 6 runs (96 to 101 atoms): 256 to 337 s each on 16 vCPUs (AMD EPYC).", "r²SCAN response to a field in VASP, 4 runs (96 to 101 atoms): 660 to 911 s each on 16 vCPUs (AMD EPYC).", "r²SCAN+rVV10 force constants in VASP, 4 runs (96 to 101 atoms): 387 to 627 s each on 16 vCPUs (AMD EPYC, Intel Xeon).", "r²SCAN+rVV10 elastic constants in VASP, 6 runs (96 to 101 atoms): 658 to 884 s each on 16 vCPUs (AMD EPYC).", "HSE06 levels in VASP, 4 runs (96 to 101 atoms): 81 to 591 s each on 16 vCPUs (AMD EPYC).", "r²SCAN optical spectrum in VASP, 4 runs (96 to 101 atoms): 378 to 558 s each on 16 vCPUs (AMD EPYC)."]}